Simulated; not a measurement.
{"formula": "ZrRh4Zn2Ge", "space_group": "P4/mmm", "property": "plasma frequency and Fermi velocity", "method": {"name": "r²SCAN", "program": "The DFT code and BoltzTraP2 26.3.1", "known_error": "In our tests on 28 metals, its plasma frequencies missed the measured ones by 13% in the median and were mostly too high, most of all in the magnets Fe and FeSn, at 1.7 and 2.6 times the measured."}, "notes": ["BoltzTraP2 interpolated the bands from 168 irreducible k-points. The sums over the Fermi surface are at 300 K, without spin–orbit coupling. The plasma frequency is Drude's, unscreened. All electrons are taken to have one mean free path λ, which isn't calculated. Correlations that make electrons heavier are left out."], "values": {"plasma_frequency_eV": 3.22, "rms_fermi_velocity_1e5_m_per_s": 5.38, "resistivity_times_mean_free_path_1e-16_ohm_m2": 27.6, "lowest_plasma_frequency_eV": 2.89, "highest_plasma_frequency_eV": 3.78, "resistivity_times_mean_free_path_along_best_axis_1e-16_ohm_m2": 17.5, "resistivity_times_mean_free_path_along_worst_axis_1e-16_ohm_m2": 38.7}, "structure": {"cell": {"a": 4.214, "c": 6.46}, "sites": [["Zr", "1a", 0, 0, 0], ["Rh", "4i", 0, 0.5, 0.2684], ["Zn", "1b", 0, 0, 0.5], ["Zn", "1c", 0.5, 0.5, 0], ["Ge", "1d", 0.5, 0.5, 0.5]], "relaxed_in": "r²SCAN", "starting_structure": "a calculated one from the Open Quantum Materials Database"}, "ground_state": {"method": "r²SCAN", "program": "dft", "energy_above_hull_meV_per_atom": 0, "magnetic_order": "none"}, "notes_on_the_results": {"notes": ["The plasma frequency is 2.89 eV in the ab plane and 3.78 along c, with a root mean square of 3.22. On their own k-mesh, these sums have 0.20 states per eV and atom at the Fermi level.", "The resistivity times λ is 38.7 × 10⁻¹⁶ Ω m² in the ab plane and 17.5 along c, with a harmonic mean of 27.6."]}, "run_times": {"this_property": ["r²SCAN single point with band energies, 2 runs (8 atoms, 384 k-points): 17 s (bands at 75 k-points) and 20 s (bands at 168 k-points) on 4 vCPUs (AMD EPYC).", "r²SCAN single point with band energies (8 atoms, 384 k-points, bands at 320 k-points): 12 s on 16 vCPUs (AMD EPYC).", "BoltzTraP2, band interpolation and Boltzmann transport, 2 runs (8 atoms): 6 s (4 bands, 75 irreducible k-points) and 9 s (6 bands, 168 irreducible k-points) on 4 vCPUs (AMD EPYC).", "Together these used 6.7 vCPU-minutes."]}}